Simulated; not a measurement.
{"formula": "Nb2W3Mo2", "space_group": "R-3m", "property": "surface energy and work function", "of": {"face": "(0 0 0 1)", "terminations": ["W, with W at 0.87 Å beneath it as cut", "Nb, with Mo at 0.88 Å beneath it as cut"]}, "method": {"name": "r²SCAN on a slab", "program": "dft", "known_error": "In our r²SCAN tests, work functions were 0.2 eV too low on average and up to 0.7 (37 faces of 16 crystals), and five elements' mean surface energies within 21% of measurement; compounds' are untested."}, "notes": ["The surface stress is rough: in our test on one face of a metal, it went from 0.8 to 1.9 N/m with the mesh and the thickness.", "The cut breaks 34.0 Nb–W (2.79 to 3.20 Å), 22.6 W–Mo (2.74 to 3.20 Å), 5.7 Nb–Nb (2.84 Å) and 5.7 W–W (2.79 Å) bonds per nm², for the two new faces together.", "The slab's two sides differ, so its energy and stress are their means, and any pair of numbers is in the order of the terminations.", "The slab is bare and stoichiometric. A learned potential (PET-OMat) chose its cut and starting positions, from which r²SCAN relaxed it, with its middle held. A reconstruction may have been missed, and no other thickness was tried.", "The values leave out spin–orbit coupling."], "values": {"mean_surface_energy_J_per_m2": 3.35, "work_function_eV": [4.14, 3.47], "mean_tensile_surface_stress_averaged_over_directions_N_per_m": 2.5, "outer_atoms_move_out_from_slab_middle_A": [{"W": -0.27}, {"Nb": -0.16}]}, "structure": {"cell": {"a": 4.517, "c": 19.381}, "sites": [["Nb", "6c", 0, 0, 0.4268], ["W", "3a", 0, 0, 0], ["W", "6c", 0, 0, 0.1441], ["Mo", "6c", 0, 0, 0.2853]], "relaxed_in": "r²SCAN", "starting_structure": "a calculated one from the Alexandria database", "slab": {"atoms": 14, "thickness_A": 12.9, "surface_cell": {"a": 4.52, "b": 4.52, "gamma": 120.0}}}, "ground_state": {"method": "r²SCAN", "program": "dft", "energy_above_hull_meV_per_atom": 1, "magnetic_order": "none"}, "notes_on_the_results": {"notes": ["Another cut of this face gives 3.45 J/m², as the mean of its two sides."]}, "run_times": {"this_property": ["The learned potential PET-OMat, first guess at the structure, which DFT may not use (7 atoms): 11 s on 4 vCPUs (Intel Xeon).", "The learned potential PET-OMat, screening and relaxations of candidate slabs, 3 runs (at most 112 atoms): from 20 s (1 face) to 99 s (16 faces) on 16 vCPUs (Intel Xeon), summing to 2.4 min.", "r²SCAN relaxation in a fixed cell, 2 runs (cell with vacuum): 52 s (28 atoms, 64 k-points, 6 steps) and 67 s (35 atoms, 32 k-points, 5 steps) on 16 vCPUs (AMD EPYC).", "r²SCAN single point, 2 runs (cell with vacuum): 4 s (28 atoms, 144 k-points) and 4 s (35 atoms, 60 k-points) on one H100 GPU.", "r²SCAN single point (7 atoms, 1,740 k-points): 43 s on 16 vCPUs (AMD EPYC).", "r²SCAN single point (7 atoms, 2,448 k-points): 65 s on 4 vCPUs (AMD EPYC).", "r²SCAN relaxation in a fixed cell (14 atoms, 64 k-points, cell with vacuum, 6 steps): 39 s on 4 vCPUs (Intel Xeon 6975P-C).", "r²SCAN relaxation in a fixed cell (14 atoms, 64 k-points, cell with vacuum, 5 steps): 10 s on 16 vCPUs (AMD EPYC).", "r²SCAN single point, 3 runs: from 18 s (14 atoms, 144 k-points, cell with vacuum) to 62 s (7 atoms, 1,584 k-points) on 4 vCPUs, summing to 2.1 min.", "Together these used 1.7 vCPU-hours and 8 s of an H100.", "These runs were for 4 cuts of its faces together."]}}